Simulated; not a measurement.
{"formula": "GaAl(PO4)2", "space_group": "C2", "property": "a calculation that gave no result", "of": {"calculation": "a switching path"}, "method": {"name": "a switching path, for the crystal as relaxed in r²SCAN", "program": "The DFT code for the ground state"}, "notes": ["The remaining notes are on the crystal's structure and ground state.", "The gap in r²SCAN is typically 20 to 30% too narrow, by our tests."], "structure": {"cell": {"a": 7.044, "b": 7.028, "c": 6.911, "beta": 90.53}, "sites": [["Ga", "2a", 0, 0, 0], ["Al", "2b", 0, 0.6208, 0.5], ["P", "4c", 0.1871, 0.3086, 0.7498], ["O", "4c", 0.0551, 0.1387, 0.7855], ["O", "4c", 0.0682, 0.4833, 0.6981], ["O", "4c", 0.1836, 0.7655, 0.421], ["O", "4c", 0.1991, 0.8452, 0.0634]], "relaxed_in": "r²SCAN", "starting_structure": "a calculated one from the Materials Project"}, "ground_state": {"method": "r²SCAN", "program": "dft", "energy_above_hull_meV_per_atom": 8, "magnetic_order": "none"}, "notes_on_the_results": {"notes": ["The polarisation would be the change from a reference, a non-polar structure halfway to the reversed crystal, and each near one that DFT was given couldn't be relaxed, or changed too far as it relaxed. The search went on to far references, which take a large shear, or a shift of over 1.2 Å for some atom or 0.56 Å as a root mean square. Their paths' values are printed only for comparison, since a real crystal may well not switch by so long a route. A far one, in space group F222, lies 641 meV per atom above the crystal. Its unrelaxed path's barrier is 663 meV per atom, and it carries 48.6 μC/cm². A far one, in space group F222, lies 746 meV per atom above the crystal. Its unrelaxed path's barrier is 746 meV per atom, and it carries 50.2 μC/cm². Of six far references that were found, DFT was given only the two that a learned potential, PET-OMat, chose after relaxing each itself. No value here is the potential's."]}, "run_times": {"this_calculation": ["r²SCAN relaxation, 6 runs (12 atoms): from 8 s (96 k-points, 2 steps) to 46 s (72 k-points, 18 steps) on 4 vCPUs (AMD EPYC), summing to 2.2 min.", "r²SCAN single point, 3 runs (12 atoms): from 19 s (400 k-points) to 21 s (288 k-points) on 4 vCPUs (AMD EPYC), summing to 59 s.", "The learned potential PET-OMat, screening of polarisation-switching paths (12 atoms, 6 paths): 30 s on 4 vCPUs (AMD EPYC).", "r²SCAN single point with band energies, 5 runs (12 atoms, 96 k-points): from 8 s (bands at 4 k-points) to 21 s (bands at 109 k-points) on 4 vCPUs (AMD EPYC), summing to 74 s.", "r²SCAN single point with Berry-phase polarisation, 2 runs (12 atoms, 8×8×8 k-mesh): 18 to 24 s each on 4 vCPUs (AMD EPYC).", "r²SCAN single point with Berry-phase polarisation, 17 runs (12 atoms, 8×8×8 k-mesh): 9 to 16 s each on 16 vCPUs (AMD EPYC), summing to 3.4 min.", "Together these used 77 vCPU-minutes."]}}